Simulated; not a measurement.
{"subject": "Diffusion of one Ru adatom on Os(0001)", "series": ["Adatoms on Os(0001), in which the adatom changes", "Ru adatoms on metals' close-packed faces, in which the substrate's metal changes"], "substrate": "The cell has Os₆₄ and one adatom, in 10.92 × 10.92 Å at 60°, and is 22.0 Å high. It was cut from the hcp crystal (a = 2.731 Å in r²SCAN+rVV10, and r²SCAN+rVV10's c/a of 1.578), with close-packed rows along x, and its lowest 32 atoms are held. The clean slab was relaxed in each semilocal method, also from one random shake, which found nothing lower by over 0.02 eV. No other reconstruction was tried, whatever the real face does.", "method": {"r²SCAN+rVV10": "Plane-wave PAW in the DFT code, with a cutoff of 570 eV (the middle of a smooth one), 3 × 3 k-points centred on Γ, Gaussian smearing of 0.15 eV extrapolated to zero, and a dipole correction. Spin is collinear, with a free moment. Each site and saddle is converged to 0.03 eV/Å on DFT's own forces, and each saddle's DFT curvature along its path is negative or nearly zero, unless a doubt says otherwise. Forces had an SCF tolerance of 1e-6 eV an atom, which is looser than the default. Each energy had the default, and the program's search for lower electronic states.", "PBEsol": "Converged in the same way at its own lattice constant (-0.1%), with a cutoff of 420 eV. Its points began at r²SCAN+rVV10's, and it had no search of its own for other sites or paths.", "RPBE": "Converged in the same way at its own lattice constant (+1.2%), with a cutoff of 420 eV. Its points began at r²SCAN+rVV10's, and it had no search of its own for other sites or paths.", "search": "The learned potential PET-MAD-S v1.6.0 and then PET-OMat-S v1.0.0, corrected to this case's 15 r²SCAN+rVV10 points, proposed the structures. From 6 unlike places it found 2 sites and traced 2 paths between sites, and 1 exchange with one surface atom, of which DFT followed the lowest if it came within about 0.6 eV of the hops. Every energy here is DFT's, but which sites a saddle joins, and the stability of each point in other directions, rest on that corrected potential. An exchange that DFT didn't follow can still end far below the adatom's lowest site.", "left_out": "The energies have no zero-point or thermal part, and no spin–orbit coupling. The cell is neutral, and the surface has no defects but those named."}, "known_errors": ["Against 87 measured barriers on flat faces, mostly of metals, r²SCAN+rVV10's median error is 26% (0.08 eV), more often too high than too low, which misses our mark of 20%. Between cases that share an adatom or a substrate and differ by over 0.1 eV, it has the right order in 169 of 186 pairs, with a mean error of 47% of the mean difference. The measurements have errors too, and those of different laboratories sometimes differ severalfold. On the 67 that all three have, the median errors are 25% in r²SCAN+rVV10, 26% in PBEsol and 19% in RPBE.", "Against 26 measured adsorption energies of metal atoms, nearly all on metals, r²SCAN+rVV10's median error is 26% (0.53 eV; always guessing the measured median gives 15%), and it binds too strongly in 21. That misses our mark of 10%.", "A harder search from other starts, begun on another potential, was made for 24 random cases of this sort. It changed none of 31 barriers by over 0.03 eV, and 2 more had a value in only one of the searches. Rearranged structures are only met by chance, and it met one over 0.1 eV below the usual search's lowest in 1 of those cases. In one its lowest site was 1.6 eV (20%) higher.", "In 15 random cases on flat metals, two more layers with a finer k-mesh and more vacuum changed barriers by a mean of 0.01 eV (2% of their mean size) and at most 0.03 eV, and adsorption energies by a mean of 0.04 eV (1% or less of their mean size) and at most 0.14 eV. In 1 case the larger cell gave no barrier. In one more the two cells' lowest sites were unlike structures, 2.8 eV apart.", "In 11 random cases on flat metals, a wider cell changed barriers by a mean of 0.01 eV (3% of their mean size) and at most 0.07 eV, and adsorption energies by a mean of 0.04 eV (1% of their mean size) and at most 0.11 eV. In one more the two cells' lowest sites were unlike structures, 1.1 eV apart."], "meanings": "An adsorption energy is from the clean slab and the free atom, and is negative where the atom binds. A barrier for hopping is the highest saddle on the lowest route that was found from the adatom's lowest site to a copy of it, less that site's energy. A structure counts as rearranged, and not as a site, if an atom of the slab has left its place, or if the adatom lies over 2 Å below where it would touch the slab from above (by covalent radii).", "energies_eV": {"barrier for hopping, in the easiest direction": {"r²SCAN+rVV10": 0.482, "PBEsol": 0.658, "RPBE": 0.582}, "adsorption energy": {"r²SCAN+rVV10": -5.634, "PBEsol": -6.595, "RPBE": -5.166}}, "agreement_between_methods": ["The barrier for hopping spans 0.176 eV among these 3 methods, or 31% of their mean size.", "The adsorption energy spans 1.429 eV among these 3 methods, or 25% of their mean size.", "They agree on the sign of each energy that more than one of them gives."], "rates_per_second": {"about": "At 25, 100, 250 and 400 °C, for crossing one copy of that saddle from the site that its barrier counts from, by transition-state theory with no tunnelling or recrossing. Every method takes r²SCAN+rVV10's prefactors, which treat the adatom alone, on a held slab, as a quantum harmonic oscillator. The prefactors haven't been checked against measurements, and an error of 0.1 eV in a barrier changes a rate 49-fold at 25 °C and 5.6-fold at 400 °C.", "hopping, in the easiest direction": {"prefactor": "3.1e12, 3.1e12, 3.1e12, 3.1e12 (from vibrations of 3.4, 3.4 and 5.4 THz at the site, and 3.6 and 5.7 THz across the saddle)", "r²SCAN+rVV10": "2.2e4, 9.5e5, 7.0e7, 7.5e8", "PBEsol": "2.3e1, 4.0e3, 1.4e6, 3.6e7", "RPBE": "4.5e2, 4.2e4, 7.6e6, 1.3e8", "fastest_over_slowest": "9.4e2, 2.4e2, 50, 21"}}, "routes_in_r²SCAN+rVV10": {"barrier for hopping, in the easiest direction": "Routes of this height span the whole plane. On the corrected potential one of them has 2 moves, of 1.6 and 1.6 Å, and advances by (2.7, 0.0) Å."}, "sites_and_saddles_in_r²SCAN+rVV10": {"lowest site": {"place": "an hcp hollow (above an atom of the second layer)", "nearest_neighbours_A": "3 Os at 2.42", "height_over_the_clean_slab's_outermost_atom_A": 1.78, "most_displaced_atom_of_the_slab": "Os, by 0.15 Å", "adatom's_Bader_charge_e": 0.01, "adatom's_Hirshfeld_moment_muB": 1.13, "cell's_moment_muB": 1.22, "change_in_the_work_function_eV": -0.6, "atoms_around_the_adatom_A": "Ru 0.00 0.00 0.00; Os 0.00 1.71 -1.72; Os 1.48 -0.85 -1.72; Os -1.48 -0.85 -1.72; Os 0.00 -3.18 -1.78; Os 2.76 1.59 -1.78; Os -2.76 1.59 -1.78; Os 0.00 0.00 -3.87"}, "saddle of the hop": {"energy_over_the_lowest_site_eV": 0.482, "place": "0.3 Å from a bridge", "nearest_neighbours_A": "2 Os at 2.41, 1 Os at 2.81", "height_over_the_clean_slab's_outermost_atom_A": 1.94, "most_displaced_atom_of_the_slab": "Os, by 0.12 Å", "adatom's_Bader_charge_e": 0.12, "adatom's_Hirshfeld_moment_muB": 2.04, "cell's_moment_muB": 2.19, "change_in_the_work_function_eV": -0.64, "adatom's_rough_share_of_the_motion_along_the_path": 0.95, "atoms_around_the_adatom_A": "Ru 0.00 0.00 0.00; Os 0.54 -1.39 -1.90; Os -0.94 1.16 -1.90; Os 1.80 1.04 -1.88; Os -2.29 -1.32 -1.91; Os 0.46 3.44 -1.94; Os 3.21 -1.32 -1.94; Os -0.91 -0.52 -4.03"}, "other site 1": {"energy_over_the_lowest_site_eV": 0.42, "place": "an fcc hollow (above no atom of the second layer)", "nearest_neighbours_A": "3 Os at 2.50", "height_over_the_clean_slab's_outermost_atom_A": 1.95, "most_displaced_atom_of_the_slab": "Os, by 0.08 Å", "adatom's_Bader_charge_e": 0.13, "adatom's_Hirshfeld_moment_muB": 2.1, "cell's_moment_muB": 2.2, "change_in_the_work_function_eV": -0.64, "atoms_around_the_adatom_A": "Ru 0.00 0.00 0.00; Os 1.41 0.81 -1.89; Os -1.41 0.81 -1.89; Os 0.00 -1.63 -1.89; Os 0.00 3.17 -1.94; Os 2.75 -1.59 -1.94; Os -2.75 -1.59 -1.94"}}, "clean_surface": {"work_function_eV": {"r²SCAN+rVV10": 5.48, "PBEsol": 5.47, "RPBE": 5.2}, "top_layer's_d_band_centre_from_the_Fermi_level_eV": {"r²SCAN+rVV10": {"Os": -1.7}}}, "free_atom": {"moment_muB": {"r²SCAN+rVV10": 4.0, "PBEsol": 4.0, "RPBE": 4.0}}, "notes_on_the_results": {"doubts": ["The methods give the adatom unlike spins at its lowest site, with 1.1 μB in r²SCAN+rVV10, 0.0 μB in PBEsol and 0.0 μB in RPBE."]}, "run_times": ["r²SCAN+rVV10 relaxation of a bulk metal in the DFT code (2 atoms): 18 s on 8 vCPUs (AMD EPYC).", "r²SCAN+rVV10 relaxation of a clean slab (64 atoms): 483 s on 16 vCPUs (AMD EPYC).", "search for sites and paths on the learned potential PET-MAD-S v1.6.0 (65 atoms): 148 s on 8 vCPUs (AMD EPYC).", "r²SCAN+rVV10 single points that steer the search in the DFT code, 2 runs (65 atoms): 334 to 421 s each on 16 vCPUs (AMD EPYC).", "search for sites and paths on the learned potential PET-OMat-S v1.0.0, corrected to the DFT points so far, 2 runs (65 atoms): 114 to 137 s each on 8 vCPUs (AMD EPYC).", "r²SCAN+rVV10 points that settle a minimum, and its search for lower states, in the DFT code, 2 runs (65 atoms): 787 to 922 s each on 16 vCPUs (AMD EPYC).", "r²SCAN+rVV10 points that settle a saddle, and its search for lower states, in the DFT code (65 atoms): 1,170 s on 16 vCPUs (AMD EPYC).", "r²SCAN+rVV10 single point of a clean slab, with the search for lower states, in the DFT code (64 atoms): 1,715 s on 16 vCPUs (Intel Xeon).", "r²SCAN+rVV10 states of a free atom in the DFT code (1 atoms): 60 s on 8 vCPUs (AMD EPYC).", "r²SCAN+rVV10 single points for the adatom's vibrations in the DFT code, 2 runs (65 atoms): 1,034 to 1,040 s each on 16 vCPUs (AMD EPYC).", "PBEsol relaxation of a bulk metal in the DFT code (2 atoms): 9 s on 8 vCPUs (AMD EPYC).", "PBEsol relaxation of a clean slab, 2 runs (64 atoms): 23 to 319 s each on 16 vCPUs (AMD EPYC).", "PBEsol single point of a clean slab, with the search for lower states, in the DFT code (64 atoms): 318 s on 16 vCPUs (AMD EPYC).", "PBEsol states of a free atom in the DFT code (1 atoms): 14 s on 8 vCPUs (AMD EPYC).", "PBEsol points that settle a minimum, and its search for lower states, in the DFT code (65 atoms): 472 s on 16 vCPUs (AMD EPYC).", "PBEsol points that settle a saddle, and its search for lower states, in the DFT code (65 atoms): 689 s on 16 vCPUs (AMD EPYC).", "RPBE relaxation of a bulk metal in the DFT code (2 atoms): 9 s on 8 vCPUs (AMD EPYC).", "RPBE relaxation of a clean slab, 2 runs (64 atoms): 32 to 323 s each on 16 vCPUs (AMD EPYC).", "RPBE single point of a clean slab, with the search for lower states, in the DFT code (64 atoms): 361 s on 16 vCPUs (AMD EPYC).", "RPBE states of a free atom in the DFT code (1 atoms): 16 s on 8 vCPUs (AMD EPYC).", "RPBE points that settle a minimum, and its search for lower states, in the DFT code (65 atoms): 438 s on 16 vCPUs (AMD EPYC).", "RPBE points that settle a saddle, and its search for lower states, in the DFT code (65 atoms): 559 s on 16 vCPUs (AMD EPYC)."]}